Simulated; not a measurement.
{"formula": "Sr7Mn7O20", "space_group": "P2/m", "property": "Bader charges", "method": {"name": "r²SCAN+U (U = 1.7 eV on Mn), with Bader's analysis of the density", "program": "our DFT code", "known_error": "In our tests on over 100 crystals, our DFT code's and VASP's mean charges of an element differed by 0.01 e in the median, and by about 0.3 e at most, in perchlorates, where our DFT code's match a calculation with all the electrons."}, "notes": ["Sites are numbered by element in the order of the structure's list, and are given only where an element's atoms differ by 0.05 e or more.", "A Bader charge is not an oxidation state: in a salt it's usually smaller, and in an alloy it also counts how the atoms share the space.", "Our own script averages the atoms' charges, and gives any maximum of the density on a bond between two like atoms of a non-metal or metalloid to those atoms.", "The remaining notes are on the crystal's structure and ground state.", "In our tests on oxides, the gap in r²SCAN with a U missed measured ones by 0.5 eV on average, and was about as often too wide as too narrow.", "r²SCAN+U can choose the wrong magnetic order, or give one to a crystal that really has none."], "structure": {"cell": {"a": 8.52, "b": 3.798, "c": 12.201, "beta": 98.78}, "sites": [["Sr", "1a", 0, 0, 0], ["Sr", "2m", 0.1449, 0, 0.7164], ["Sr", "2m", 0.2668, 0, 0.4222], ["Sr", "2m", 0.4263, 0, 0.1415], ["Mn", "1f", 0, 0.5, 0.5], ["Mn", "2n", 0.1405, 0.5, 0.2133], ["Mn", "2n", 0.2865, 0.5, 0.9291], ["Mn", "2n", 0.4289, 0.5, 0.6443], ["O", "1c", 0, 0, 0.5], ["O", "1e", 0.5, 0.5, 0], ["O", "2m", 0.1391, 0, 0.2157], ["O", "2m", 0.2854, 0, 0.9309], ["O", "2m", 0.4386, 0, 0.624], ["O", "2n", 0.0543, 0.5, 0.3543], ["O", "2n", 0.0703, 0.5, 0.862], ["O", "2n", 0.2202, 0.5, 0.0796], ["O", "2n", 0.2219, 0.5, 0.5595], ["O", "2n", 0.3513, 0.5, 0.2976], ["O", "2n", 0.355, 0.5, 0.7891]], "relaxed_in": "r²SCAN+U (U = 1.7 eV on Mn)", "starting_structure": "a calculated one from the Materials Project"}, "values": {"mean_charges_e": {"Sr": 1.62, "Mn": 1.94, "O": -1.24}, "charges_of_unlike_sites_e": {"Mn1": 2.01, "Mn2": 2.01, "Mn3": 1.99, "Mn4": 1.78, "O1": -1.23, "O2": -1.23, "O3": -1.23, "O4": -1.23, "O5": -1.29, "O6": -1.25, "O7": -1.22, "O8": -1.23, "O9": -1.26, "O10": -1.26, "O11": -1.24}, "mean_basin_volumes_Å3": {"Sr": 14.9, "Mn": 7.3, "O": 11.7}}, "ground_state": {"method": "r²SCAN+U", "program": "our DFT code", "energy_above_hull_meV_per_atom": 23, "magnetic_order": "antiferromagnetic"}, "run_times": {"this_property": ["Our DFT code, r²SCAN+U single point with Bader charges (68 atoms, 60 k-points, spin-polarised): 1.9 min on 16 vCPUs (AMD EPYC)."]}}